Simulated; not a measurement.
{"material": "WP₂ on AlGaN₂(10-10)", "family": "contacts to nitride semiconductors", "design": {"semiconductor": "AlGaN2", "face": "(10-10)", "contact": "WP2"}, "name": "WP₂ on AlGaN₂(10-10)", "semiconductor": "AlGaN2", "semiconductor_face": "(10-10)", "contact": "WP2", "contact_structure": "relaxed from COD 1537273", "contact_space_group": "Cmc2_1", "spin": "none, so any magnetic order is left out", "terminating_element": null, "segregated_element": null, "method": "Periodic cells of alternating semiconductor and contact, each with two interfaces and its own orientation of the contact, which takes the strain. The learned potential PET-MAD chose each cell's endings and arrangement. Our DFT code then relaxed all but the semiconductor's middle in r²SCAN (PAW, 480 eV). A barrier joins r²SCAN's Fermi level to the bulk's HSE06 band edges through the electrostatic potential in that middle, with spin–orbit coupling in the valence edge. It is the named face's, and the interface energy is the mean of that face's and the opposite one's. The interface energy is against the bulk semiconductor and the strained contact, whose strain energy is the learned potential's, at the chemical potentials given, which are in the middle of any range that is left free, and against the pure element for any added atoms. That with no reservoir has each cell at the potentials that favour it least, of those that the two crystals allow with the difference between the two mixed elements held as given. A relaxation has settled once its forces are under 0.12 eV/Å and the next step promises under 0.03 eV, or once they are under 0.35 eV/Å and two steps have gained under 0.03 eV.", "check_against_measurements": {"summary": "This method failed its comparison with measurements on such contacts. Against published electron barriers of 13 contacts on GaN and AlN, it was 1.16 eV off (root mean square), though studies of n-type and p-type layers differ by more than that among themselves. Within one study, the difference between two contacts was 1.00 eV off, which is worse than the 0.42 eV of predicting none. AlGaN₂, BN, most compounds and interface energies are unchecked. That comparison came before the search was made to favour stoichiometric faces, and a rerun of most of its cases was still worse than predicting none. The calculated gaps of GaN and AlN are 3.15 and 5.61 eV, against a measured 3.43 (Liu et al., MRS Proceedings) and 6.02 (Physical Review B 82, 075208, 2010). So these values are this method's, and aren't known to be a real contact's.", "properties": {}}, "notes": ["this face is nonpolar, but the ordered crystal's two sides differ, so the barrier is one side's, and is rough, as the potential's slope in the semiconductor's middle is followed in a straight line to the face", "every interface is clean and at 0 K; the search lets the outer 3 to 4 Å of each crystal mix, which for a reactive metal can take up most or all of the contact, as that may be only 11 Å thick", "the search is short and can miss the lowest arrangement, and the barriers have no image lowering or band bending", "the k-mesh is shifted to leave out the zone's centre, so states at a band's very edge aren't sampled; a negative barrier means that the Fermi level lies in the band, and its size is rough", "VASP supplied the band edges' small steps from the k-mesh to the true extrema, and the spin–orbit shift", "the two mixed elements' chemical potentials differ as the energies of formation of AlN and GaN do, or as nearly as the contact allows", "in choosing the cells, any more or less N than a stoichiometric face has was priced at whichever end of the semiconductor's range of chemical potentials favours it least", "AlGaN₂ is an ordered crystal, which stands for the alloy with equal parts"], "electron_barrier_eV": 1.18, "hole_barrier_eV": 3.01, "hse06_band_gap_eV": 4.18, "interface_energy_J_per_m2": 1.69, "interface_energy_with_no_reservoir_J_per_m2": 1.84, "values_are": "means over the cells", "cells_without_a_result": 0, "barrier_standard_error_eV": 0.19, "barrier_standard_error_is": "from the 0.27 eV by which such a contact's cells usually scatter", "chemical_potentials_against_the_elements_eV": {"Al": -2.6, "Ga": -0.65, "N": -0.65, "W": -0.61, "P": -0.3}, "cells": [{"contact_face": "(010)", "contact_strains_percent": [2.1, -1.2], "area_angstrom2": 32.1, "formula": "Al18Ga20N38P18W8", "electron_barrier_eV": 1.14, "hole_barrier_eV": 3.05, "interface_energy_J_per_m2": 1.53, "rough_electron_barrier_at_the_opposite_face_eV": 1.32, "k_mesh": [6, 6, 1], "largest_force_eV_per_angstrom": 0.096, "relaxation_settled": true, "thickest_mixed_layer_angstrom": 0.0, "contact_atoms": 26, "contact_atoms_over_3.6_angstrom_from_the_semiconductors": 16, "structure_from_the_learned_potential": {"lattice_angstrom": [[3.145, 5.098, 0.0], [-3.145, 5.098, 0.0], [-2.04, -0.499, 38.29]], "species": ["W", "W", "P", "P", "P", "P", "W", "W", "P", "P", "Ga", "Ga", "N", "N", "N", "N", "Al", "Al", "Ga", "Ga", "N", "N", "N", "N", "Al", "Al", "N", "N", "Ga", "Ga", "Al", "N", "Al", "N", "Ga", "N", "Ga", "N", "Al", "N", "Al", "N", "Ga", "N", "Ga", "N", "Al", "N", "Al", "N", "Ga", "N", "Ga", "N", "Al", "N", "Al", "N", "Ga", "N", "Ga", "N", "Al", "N", "Al", "N", "Ga", "N", "Ga", "N", "Al", "Al", "N", "N", "N", "N", "Ga", "Ga", "Al", "Al", "N", "N", "N", "N", "Ga", "Ga", "P", "P", "P", "P", "W", "W", "P", "P", "P", "P", "W", "W", "P", "P", "P", "P"], "cartesian_positions_angstrom": [[-1.114, 6.141, -17.66], [2.031, 6.14, -17.661], [0.441, 4.211, -17.383], [0.441, 9.308, -17.383], [0.477, 6.779, -15.839], [0.476, 1.682, -15.839], [2.054, 3.584, -15.546], [-1.092, 3.584, -15.546], [0.432, 5.108, -14.442], [-2.714, 5.108, -14.442], [-0.279, 7.656, -13.227], [-0.279, 2.559, -13.227], [0.27, 5.816, -13.0], [0.27, 0.718, -13.0], [-0.036, 8.316, -11.425], [-0.036, 3.219, -11.425], [-3.108, 5.104, -11.302], [0.037, 5.104, -11.302], [-1.6, 7.634, -10.466], [1.545, 7.634, -10.466], [-1.54, 5.677, -10.41], [1.605, 5.677, -10.41], [1.562, 3.208, -8.656], [-1.583, 3.208, -8.656], [-1.562, 5.104, -8.6], [1.583, 5.104, -8.6], [0.007, 5.678, -7.708], [0.007, 0.58, -7.708], [-0.007, 7.642, -7.724], [-0.007, 2.545, -7.724], [0.002, 5.105, -5.891], [-0.002, 3.21, -5.914], [0.002, 0.008, -5.891], [-0.002, 8.308, -5.914], [-1.573, 2.55, -4.994], [1.573, 5.681, -4.994], [1.573, 2.55, -4.994], [-1.573, 5.681, -4.994], [1.573, 5.109, -3.178], [1.573, 3.217, -3.178], [-1.573, 5.109, -3.178], [-1.573, 3.217, -3.178], [0.0, 2.55, -2.27], [0.0, 0.584, -2.27], [0.0, 7.647, -2.27], [0.0, 5.681, -2.27], [0.0, 0.012, -0.454], [0.0, 8.314, -0.454], [0.0, 5.109, -0.454], [0.0, 3.217, -0.454], [1.573, 2.55, 0.454], [-1.573, 5.681, 0.454], [-1.573, 2.55, 0.454], [1.573, 5.681, 0.454], [-1.573, 5.109, 2.27], [-1.573, 3.217, 2.27], [1.573, 5.109, 2.27], [1.573, 3.217, 2.27], [0.0, 7.647, 3.178], [0.0, 5.681, 3.178], [0.0, 2.55, 3.178], [0.0, 0.584, 3.178], [0.0, 5.109, 4.994], [0.0, 3.217, 4.994], [0.0, 0.012, 4.994], [0.0, 8.314, 4.994], [-1.574, 2.554, 5.898], [1.575, 5.687, 5.905], [1.574, 2.554, 5.898], [-1.576, 5.687, 5.906], [1.578, 5.106, 7.697], [-1.577, 5.106, 7.697], [1.574, 3.215, 7.733], [-1.573, 3.214, 7.733], [-0.0, 5.702, 8.589], [0.0, 0.574, 8.645], [0.001, 2.537, 8.625], [0.001, 7.671, 8.656], [-0.0, 5.09, 10.324], [0.0, 10.204, 10.44], [0.002, 3.191, 10.437], [0.002, 8.324, 10.501], [-1.537, 5.714, 11.339], [1.535, 5.712, 11.339], [-1.563, 2.648, 11.527], [1.57, 2.649, 11.529], [-1.174, 4.766, 12.761], [1.17, 4.764, 12.763], [-0.01, 1.981, 13.846], [-0.008, 7.143, 13.854], [-1.563, 5.644, 15.079], [1.547, 5.644, 15.08], [-0.008, 8.806, 15.267], [-0.008, 3.661, 15.289], [-0.01, 1.163, 16.893], [-0.01, 6.26, 16.891], [-1.584, 3.1, 17.14], [1.566, 3.1, 17.14], [-0.01, 9.728, 18.325], [-0.011, 4.627, 18.322], [1.558, 7.182, 19.455], [-1.586, 7.182, 19.455]]}, "structure_relaxed_in_r2scan": {"lattice_angstrom": [[3.145, 5.098, 0.0], [-3.145, 5.098, 0.0], [-2.077, -0.506, 38.287]], "species": ["W", "W", "P", "P", "P", "P", "W", "W", "P", "P", "Ga", "Ga", "N", "N", "N", "N", "Al", "Al", "Ga", "Ga", "N", "N", "N", "N", "Al", "Al", "N", "N", "Ga", "Ga", "Al", "N", "Al", "N", "Ga", "N", "Ga", "N", "Al", "N", "Al", "N", "Ga", "N", "Ga", "N", "Al", "N", "Al", "N", "Ga", "N", "Ga", "N", "Al", "N", "Al", "N", "Ga", "N", "Ga", "N", "Al", "N", "Al", "N", "Ga", "N", "Ga", "N", "Al", "Al", "N", "N", "N", "N", "Ga", "Ga", "Al", "Al", "N", "N", "N", "N", "Ga", "Ga", "P", "P", "P", "P", "W", "W", "P", "P", "P", "P", "W", "W", "P", "P", "P", "P"], "cartesian_positions_angstrom": [[-1.068, 6.168, -17.678], [2.077, 6.167, -17.677], [0.498, 4.22, -17.384], [0.499, 9.317, -17.384], [0.513, 6.798, -15.87], [0.513, 1.7, -15.87], [2.098, 3.625, -15.572], [-1.047, 3.625, -15.572], [0.478, 5.159, -14.472], [-2.667, 5.159, -14.472], [-0.417, 7.635, -13.215], [-0.417, 2.538, -13.215], [0.329, 5.847, -13.004], [0.329, 0.749, -13.004], [-0.059, 8.315, -11.41], [-0.059, 3.218, -11.41], [-3.107, 5.108, -11.321], [0.038, 5.108, -11.321], [-1.623, 7.636, -10.464], [1.522, 7.636, -10.464], [-1.541, 5.68, -10.404], [1.604, 5.68, -10.404], [1.556, 3.207, -8.644], [-1.59, 3.207, -8.644], [-1.566, 5.103, -8.606], [1.58, 5.103, -8.606], [0.005, 5.678, -7.704], [0.005, 0.58, -7.704], [-0.013, 7.639, -7.724], [-0.013, 2.542, -7.724], [0.001, 5.105, -5.895], [-0.002, 3.21, -5.908], [0.001, 0.008, -5.895], [-0.002, 8.308, -5.908], [-1.573, 2.55, -4.994], [1.573, 5.681, -4.994], [1.573, 2.55, -4.994], [-1.573, 5.681, -4.994], [1.573, 5.109, -3.178], [1.573, 3.217, -3.178], [-1.573, 5.109, -3.178], [-1.573, 3.217, -3.178], [0.0, 2.55, -2.27], [0.0, 0.584, -2.27], [0.0, 7.647, -2.27], [0.0, 5.681, -2.27], [0.0, 0.012, -0.454], [0.0, 8.314, -0.454], [0.0, 5.109, -0.454], [0.0, 3.217, -0.454], [1.573, 2.55, 0.454], [-1.573, 5.681, 0.454], [-1.573, 2.55, 0.454], [1.573, 5.681, 0.454], [-1.573, 5.109, 2.27], [-1.573, 3.217, 2.27], [1.573, 5.109, 2.27], [1.573, 3.217, 2.27], [0.0, 7.647, 3.178], [0.0, 5.681, 3.178], [0.0, 2.55, 3.178], [0.0, 0.584, 3.178], [0.0, 5.109, 4.994], [0.0, 3.217, 4.994], [0.0, 0.012, 4.994], [0.0, 8.314, 4.994], [-1.574, 2.554, 5.905], [1.576, 5.688, 5.898], [1.574, 2.554, 5.905], [-1.576, 5.688, 5.898], [1.577, 5.107, 7.7], [-1.578, 5.107, 7.7], [1.574, 3.215, 7.726], [-1.575, 3.215, 7.726], [-0.001, 5.705, 8.582], [-0.001, 0.579, 8.633], [-0.001, 2.541, 8.635], [-0.001, 7.675, 8.666], [-0.001, 5.088, 10.327], [-0.002, 10.211, 10.442], [-0.001, 3.193, 10.43], [-0.001, 8.334, 10.49], [-1.532, 5.714, 11.329], [1.528, 5.714, 11.33], [-1.574, 2.654, 11.54], [1.571, 2.654, 11.54], [-1.177, 4.756, 12.766], [1.173, 4.756, 12.767], [-0.003, 2.01, 13.853], [-0.003, 7.181, 13.877], [-1.558, 5.661, 15.073], [1.553, 5.661, 15.073], [-0.003, 8.813, 15.287], [-0.003, 3.673, 15.295], [-0.002, 1.165, 16.872], [-0.002, 6.263, 16.883], [-1.578, 3.111, 17.132], [1.574, 3.111, 17.132], [-0.004, 9.747, 18.316], [-0.004, 4.642, 18.32], [1.576, 7.203, 19.434], [-1.571, 7.203, 19.434]]}}, {"contact_face": "(010)", "contact_strains_percent": [2.1, -1.2], "area_angstrom2": 32.1, "formula": "Al16Ga18N34P18W8", "electron_barrier_eV": 1.22, "hole_barrier_eV": 2.97, "interface_energy_J_per_m2": 1.85, "rough_electron_barrier_at_the_opposite_face_eV": 1.46, "k_mesh": [6, 6, 1], "largest_force_eV_per_angstrom": 0.079, "relaxation_settled": true, "thickest_mixed_layer_angstrom": 0.0, "contact_atoms": 26, "contact_atoms_over_3.6_angstrom_from_the_semiconductors": 16, "structure_from_the_learned_potential": {"lattice_angstrom": [[3.145, 5.098, 0.0], [-3.145, 5.098, 0.0], [2.58, 0.547, 35.677]], "species": ["W", "W", "P", "P", "P", "P", "W", "W", "P", "P", "Ga", "Ga", "N", "N", "N", "N", "Al", "Al", "Ga", "Ga", "N", "N", "Al", "N", "Al", "N", "Ga", "N", "Ga", "N", "Al", "N", "Al", "N", "Ga", "N", "Ga", "N", "Al", "N", "Al", "N", "Ga", "N", "Ga", "N", "Al", "N", "Al", "N", "Ga", "N", "Ga", "N", "Al", "N", "Al", "N", "Ga", "N", "Ga", "N", "Al", "Al", "N", "N", "N", "N", "Ga", "Ga", "Al", "Al", "N", "N", "N", "N", "Ga", "Ga", "P", "P", "P", "P", "W", "W", "P", "P", "P", "P", "W", "W", "P", "P", "P", "P"], "cartesian_positions_angstrom": [[0.555, 4.887, -15.022], [-2.591, 4.888, -15.022], [2.112, 6.817, -14.741], [-1.033, 6.817, -14.741], [2.146, 4.254, -13.2], [-1.0, 4.254, -13.2], [0.575, 2.349, -12.908], [0.575, 7.447, -12.908], [-1.042, 5.928, -11.795], [2.103, 5.928, -11.794], [1.294, 3.368, -10.583], [-1.851, 3.368, -10.583], [1.944, 5.22, -10.363], [-1.202, 5.22, -10.363], [1.516, 3.205, -8.658], [-1.629, 3.205, -8.658], [1.63, 5.12, -8.546], [-1.515, 5.12, -8.546], [-0.034, 2.537, -7.752], [-0.034, 7.634, -7.752], [0.044, 0.593, -7.686], [0.044, 5.691, -7.686], [0.007, 5.103, -5.876], [-0.01, 3.209, -5.928], [0.007, 0.006, -5.876], [-0.01, 8.307, -5.928], [-1.573, 2.55, -4.994], [1.573, 5.681, -4.994], [1.573, 2.55, -4.994], [-1.573, 5.681, -4.994], [1.573, 5.109, -3.178], [1.573, 3.217, -3.178], [-1.573, 5.109, -3.178], [-1.573, 3.217, -3.178], [0.0, 2.55, -2.27], [0.0, 0.584, -2.27], [0.0, 7.647, -2.27], [0.0, 5.681, -2.27], [0.0, 0.012, -0.454], [0.0, 8.314, -0.454], [0.0, 5.109, -0.454], [0.0, 3.217, -0.454], [1.573, 2.55, 0.454], [-1.573, 5.681, 0.454], [-1.573, 2.55, 0.454], [1.573, 5.681, 0.454], [-1.573, 5.109, 2.27], [-1.573, 3.217, 2.27], [1.573, 5.109, 2.27], [1.573, 3.217, 2.27], [0.0, 7.647, 3.178], [0.0, 5.681, 3.178], [0.0, 2.55, 3.178], [0.0, 0.584, 3.178], [0.0, 5.109, 4.994], [0.0, 3.217, 4.994], [0.0, 0.012, 4.994], [0.0, 8.314, 4.994], [-1.573, 2.556, 5.902], [1.574, 5.687, 5.904], [1.574, 2.556, 5.902], [-1.575, 5.687, 5.904], [-1.578, 5.106, 7.693], [1.579, 5.106, 7.693], [-1.573, 3.216, 7.738], [1.574, 3.216, 7.738], [0.0, 5.692, 8.598], [0.0, 0.595, 8.624], [0.001, 2.54, 8.636], [0.001, 7.662, 8.664], [-0.001, 5.036, 10.312], [-0.0, 0.069, 10.411], [0.003, 8.373, 10.441], [0.002, 3.146, 10.465], [-1.526, 5.333, 11.392], [1.524, 5.335, 11.392], [1.587, 3.191, 11.607], [-1.579, 3.191, 11.611], [-1.155, 6.271, 12.75], [1.147, 6.271, 12.751], [-0.015, 9.086, 13.885], [-0.014, 3.907, 13.888], [-1.564, 5.43, 15.098], [1.54, 5.428, 15.1], [-0.012, 2.257, 15.299], [-0.012, 7.41, 15.319], [-0.013, 4.817, 16.913], [-0.012, 9.914, 16.915], [1.557, 2.88, 17.169], [-1.584, 2.88, 17.169], [-0.016, 6.449, 18.345], [-0.016, 1.348, 18.348], [1.555, 3.895, 19.481], [-1.59, 3.894, 19.481]]}, "structure_relaxed_in_r2scan": {"lattice_angstrom": [[3.145, 5.098, 0.0], [-3.145, 5.098, 0.0], [2.513, 0.589, 35.681]], "species": ["W", "W", "P", "P", "P", "P", "W", "W", "P", "P", "Ga", "Ga", "N", "N", "N", "N", "Al", "Al", "Ga", "Ga", "N", "N", "Al", "N", "Al", "N", "Ga", "N", "Ga", "N", "Al", "N", "Al", "N", "Ga", "N", "Ga", "N", "Al", "N", "Al", "N", "Ga", "N", "Ga", "N", "Al", "N", "Al", "N", "Ga", "N", "Ga", "N", "Al", "N", "Al", "N", "Ga", "N", "Ga", "N", "Al", "Al", "N", "N", "N", "N", "Ga", "Ga", "Al", "Al", "N", "N", "N", "N", "Ga", "Ga", "P", "P", "P", "P", "W", "W", "P", "P", "P", "P", "W", "W", "P", "P", "P", "P"], "cartesian_positions_angstrom": [[0.631, 4.85, -15.041], [-2.514, 4.85, -15.04], [2.199, 6.799, -14.748], [-0.946, 6.799, -14.748], [2.212, 4.223, -13.234], [-0.934, 4.223, -13.234], [0.648, 2.294, -12.934], [0.648, 7.391, -12.934], [-0.963, 5.863, -11.829], [2.183, 5.863, -11.829], [1.138, 3.393, -10.578], [-2.008, 3.393, -10.578], [2.055, 5.154, -10.381], [-1.091, 5.154, -10.38], [1.485, 3.218, -8.645], [-1.66, 3.218, -8.645], [1.644, 5.127, -8.569], [-1.501, 5.128, -8.569], [-0.059, 2.548, -7.748], [-0.059, 7.646, -7.748], [0.052, 0.604, -7.685], [0.052, 5.702, -7.685], [0.007, 5.106, -5.887], [-0.013, 3.212, -5.915], [0.007, 0.009, -5.887], [-0.013, 8.31, -5.915], [-1.573, 2.55, -4.994], [1.573, 5.681, -4.994], [1.573, 2.55, -4.994], [-1.573, 5.681, -4.994], [1.573, 5.109, -3.178], [1.573, 3.217, -3.178], [-1.573, 5.109, -3.178], [-1.573, 3.217, -3.178], [0.0, 2.55, -2.27], [0.0, 0.584, -2.27], [0.0, 7.647, -2.27], [0.0, 5.681, -2.27], [0.0, 0.012, -0.454], [0.0, 8.314, -0.454], [0.0, 5.109, -0.454], [0.0, 3.217, -0.454], [1.573, 2.55, 0.454], [-1.573, 5.681, 0.454], [-1.573, 2.55, 0.454], [1.573, 5.681, 0.454], [-1.573, 5.109, 2.27], [-1.573, 3.217, 2.27], [1.573, 5.109, 2.27], [1.573, 3.217, 2.27], [0.0, 7.647, 3.178], [0.0, 5.681, 3.178], [0.0, 2.55, 3.178], [0.0, 0.584, 3.178], [0.0, 5.109, 4.994], [0.0, 3.217, 4.994], [0.0, 0.012, 4.994], [0.0, 8.314, 4.994], [-1.574, 2.555, 5.908], [1.574, 5.687, 5.897], [1.573, 2.555, 5.908], [-1.574, 5.687, 5.897], [-1.579, 5.105, 7.697], [1.577, 5.105, 7.698], [-1.575, 3.214, 7.728], [1.573, 3.214, 7.728], [-0.001, 5.693, 8.592], [-0.001, 0.596, 8.612], [-0.001, 2.542, 8.641], [-0.001, 7.665, 8.672], [-0.002, 5.038, 10.323], [-0.002, 0.078, 10.419], [-0.002, 8.386, 10.429], [-0.002, 3.152, 10.452], [-1.526, 5.339, 11.39], [1.522, 5.339, 11.39], [1.581, 3.206, 11.609], [-1.584, 3.206, 11.609], [-1.157, 6.304, 12.753], [1.152, 6.304, 12.753], [-0.003, 9.084, 13.897], [-0.003, 3.906, 13.919], [-1.557, 5.442, 15.098], [1.551, 5.442, 15.098], [-0.003, 2.282, 15.324], [-0.003, 7.426, 15.329], [-0.003, 4.84, 16.91], [-0.003, 9.937, 16.9], [1.567, 2.894, 17.166], [-1.572, 2.894, 17.166], [-0.004, 6.459, 18.35], [-0.004, 1.354, 18.346], [1.574, 3.899, 19.465], [-1.572, 3.899, 19.465]]}}], "notes_on_the_results": {"notes": ["the search could add or remove atoms at the chemical potentials given, as if from a reservoir, and the interface energy includes what that gained; had the two crystals been their only source, with pure elements left over or the alloy's proportions shifted, the same cells would give 1.84 J/m², or less if those elements reacted in turn"]}, "run_times": ["structure search with the learned potential PET-MAD, 2 runs (94 to 102 atoms): 361 to 530 s each on 16 vCPUs (AMD EPYC, Intel Xeon).", "r²SCAN relaxation in our DFT code, 2 runs (94 to 102 atoms): 139 to 157 s each on 16 vCPUs (AMD EPYC, Intel Xeon).", "r²SCAN single point in our DFT code (102 atoms): 329 s on 16 vCPUs (Intel Xeon).", "r²SCAN single point in our DFT code (94 atoms): 101 s on 16 vCPUs (Intel Xeon)."]}